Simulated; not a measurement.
{"formula": "SrPdPt2Ga2", "space_group": "P-3m1", "property": "optical response and colour of a metal", "method": {"name": "r²SCAN", "program": "dft", "known_error": "In our tests on 21 metals, its reflectance near 633 nm missed the measured one by 4 percentage points in the median, but by 19 to 28 in copper, TiN and AuAl₂, and in an earlier test by 38 in VN."}, "notes": ["The spectrum is that of independent particles, without local fields or spin–orbit coupling. The free electrons' damping isn't calculated, but taken as 0.1 eV. The transitions between bands are smeared by 0.1 eV, and their lifetimes, which would smooth peaks and dips, are left out.", "A reflectance is a flat surface's at normal incidence, and the colour is that of its mirror reflection in daylight. They and ε are means over polarisations. The film is free-standing and has that mean ε, and the sunlight is AM1.5G. The sphere is far smaller than the wavelength, and a value for a range is a mean over photon energy.", "The lowest plasmon is taken as the first energy at which ε₁ rises through zero with an ε₂ under 2, or under 5 if that zero is sharp. The strongest peak of energy loss can lie far higher. Over 8 eV ε₁ often grazes zero, so the plasmon can be many eV wide, and another zero could have counted. Its energy hasn't been tested against measurement."], "values": {"unscreened_plasma_energy_of_free_electrons_eV": 5.82, "least_unscreened_plasma_energy_over_polarisations_eV": 4.03, "polarisation_of_plasmon_and_onset": "across c", "lowest_plasmon_eV": 12.0, "interband_onset_eV": null, "reflectance_percent": {"450 nm": 56, "550 nm": 55, "633 nm": 54, "650 nm": 57}, "permittivity_at_633_nm": {"ε1": -2.0, "ε2": 9.3}, "interband_ε2": {"0.5 eV": 63, "0.75 eV": 45, "1 eV": 23, "1.25 eV": 12, "1.5 eV": 8.1, "2 eV": 9.7, "3 eV": 9.0, "5 eV": 5.2}, "plasmonic_quality_−ε1/ε2_at_633_nm": 0.21, "colour_CIELAB": {"L*": 79, "a*": 0, "b*": -1, "C*": 1}, "sunlight_absorbed_by_an_opaque_piece_percent": 35, "daylight_through_a_10_nm_film_percent": 36, "width_of_hyperbolic_range_eV": 0.0, "absorption_of_a_small_sphere_in_water_um2_per_um3": {"400 to 700 nm": 22, "700 to 1350 nm": 5.0}, "mean_interband_ε2_from_800_to_2500_nm": 27}, "structure": {"cell": {"a": 4.33, "c": 7.11}, "sites": [["Sr", "1a", 0, 0, 0], ["Pd", "1b", 0, 0, 0.5], ["Pt", "2d", "1/3", "2/3", 0.3056], ["Ga", "2d", "1/3", "2/3", 0.6726]], "relaxed_in": "r²SCAN", "starting_structure": "a calculated one from the Alexandria database"}, "ground_state": {"method": "r²SCAN", "program": "dft", "energy_above_hull_meV_per_atom": 48, "magnetic_order": "none"}, "notes_on_the_results": {"notes": ["The free electrons' plasma energy is 5.82 eV (6.5 across c and 4.0 along c). The plasmon is given for light polarised across c, where the crystal conducts best. That polarisation's ε₁ first rises through zero at 4.28 eV, but with an ε₂ of 4.1 that is too damped to count as a plasmon. With such a loss a zero counts only if its width is under a fifth of its energy, and this one's width is 1.32 eV. The lowest zero that is sharp, or has little loss, is the plasmon at 12.00 eV.", "Up to 8 eV, the mean ε₂ of the transitions between bands has local peaks of 11 at 2.3 eV and 5.8 at 4.8 eV. For light polarised across c, the ε₂ of the transitions between bands is already over 1 at 0.3 eV, the lowest energy that is looked at, so no onset is given. A clear window, in which it stays under 1 just above the plasmon, is looked for only where the plasmon lies under 5 eV.", "At 633 nm, by axis, ε is −7.5 + 8.8i across c and 9.0 + 10i along c. Depending on the polarisation, it reflects 63% across c and 37% along c, a contrast of 26 points.", "Between 0.5 and 5 eV, a small sphere of it in water absorbs with its most prominent peak at 4.12 eV, where its cross-section for each volume is 73 μm² per μm³ and ε is −0.98 + 4.2i for the polarisation that absorbs most. The sphere's plasmon needs ε₁ near −3.5 and a small ε₂.", "From 1.19 eV to 2.94 eV, ε₁ is negative for one polarisation and positive for another, and that is the widest of several such stretches. But to count as hyperbolic it has to be larger in size than ε₂ in both, and no such range is 0.05 eV wide. Within that stretch it comes nearest at 1.95 eV, where ε is −7.7 + 8.6i across c and 8.8 + 10i along c."]}, "run_times": {"this_property": ["r²SCAN single point with independent-particle optics (6 atoms, 600 k-points, 101 bands, k·p interpolation between the k-points): 84 s on 4 vCPUs (AMD EPYC)."]}}